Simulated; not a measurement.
{"formula": "BiInS2", "space_group": "R3m", "property": "refractive index and optical absorption", "method": {"name": "r²SCAN+rVV10 by independent particles, moved to HSE06's gap, without excitons, local fields, phonons or spin–orbit coupling", "program": "dft", "known_error": "In our test on PbTe, whose gap spin–orbit coupling nearly closes, this method falsely made it a solar cell of 28% efficiency."}, "notes": ["Local fields would lower the index and the absorption most for light polarised perpendicular to its layers. In our tests on four layered semiconductors, that index less the one within the layers was 0.2 to 0.6 too high, so a large birefringence may be half the real one, and a small one many times too small or of the wrong sign. If p, d or f levels of Bi form a band edge, spin–orbit coupling mixes them, which can shrink the spread between polarisations.", "The onsets share the error of HSE06's gap. In our tests on 56 compounds of Tl, Pb or Bi, HSE06 without spin–orbit coupling missed the measured gap by 0.5 eV on average, and was usually too wide.", "The remaining notes are on the crystal's structure and ground state.", "The ground state's two gaps alone don't show whether spin–orbit coupling has inverted the bands.", "Without spin–orbit coupling, the gap in r²SCAN+rVV10 of a compound of Pb, Bi or Po can be far wider than the real one, as it is in PbTe and Bi₂Te₃.", "With spin–orbit coupling a gap in r²SCAN+rVV10 is usually too narrow, unless the bands are inverted, so it needn't be nearer the real one than the gap without."], "caution": "Some of these results are doubtful; see the notes after them.", "values": {"refractive_index_at_long_wavelengths": 3.79, "electronic_permittivity": 14.4, "refractive_index_at_589_nm": 4.59, "refractive_index_at_589_nm_by_polarisation": {"across c": 4.46, "along c": 4.88}, "birefringence_at_long_wavelengths": 0.195, "birefringence_at_589_nm": 0.417, "abbe_number": null, "onset_of_direct_absorption_at_1_per_μm_eV": 1.02, "onset_above_band_gap_eV": 0.06, "onset_of_direct_absorption_at_10_per_μm_eV": 1.68, "direct_absorption_at_589_nm_per_μm": 29, "efficiency_of_an_ideal_solar_cell_0.5_μm_thick_by_direct_absorption_percent": 27.8}, "structure": {"cell": {"a": 4.005, "c": 23.126}, "sites": [["Bi", "3a", 0, 0, 0], ["In", "3a", 0, 0, 0.1786], ["S", "3a", 0, 0, 0.3982], ["S", "3a", 0, 0, 0.5892]], "relaxed_in": "r²SCAN+rVV10", "starting_structure": "a calculated one from the Alexandria database"}, "ground_state": {"method": "r²SCAN+rVV10", "program": "dft", "energy_above_hull_meV_per_atom": 181, "magnetic_order": "none"}, "notes_on_the_results": {"notes": ["Spin–orbit coupling takes much of HSE06's gap, so this spectrum, which lacks it, may be far from the real one.", "Every transition is moved up by 0.15 eV, which makes the least direct gap 0.97 eV, as in HSE06. That is also its band gap.", "The transition across r²SCAN+rVV10's least direct gap, at Γ, is allowed: its Kane energy 2|p|²/m is 1.15 eV, as a mean over polarisations (0.00 across c and 3.5 along c).", "Some polarisation reaches 1 per μm at 0.98 eV, and at 1.12 eV all of them do, a spread of 0.14 eV. By axis, it is first reached at 1.12 eV across c and 0.98 eV along c.", "Up to 8 eV, the mean ε₂, smoothed by 0.1 eV, has peaks of 25 at 3.5 eV and 4.0 at 7.0 eV.", "Light of 589 nm lies above the direct gap, so the index there is the real part of a complex one, which we haven't tested and which can change fast with the wavelength. The mean index doesn't rise from 656 nm to 486, where it is 4.67 and 4.15, so it has no Abbe number.", "Sunlight (AM1.5G) offers 50.0 mA/cm² above the band gap of 0.97 eV, of which a film 500 nm thick on a mirror, with no reflection at its front, absorbs 44.6. With only the radiative loss of a perfect absorber with that gap, a film's efficiency would be 27.8%.", "Spin–orbit coupling, which is left out, narrows the least direct gap by 0.66 eV, and may move the onsets by as much. A solar cell's efficiency could be far from this one.", "Spin–orbit coupling may invert these bands, which would make this spectrum's edge false.", "The remaining notes are on the crystal's structure and ground state.", "Another structure of this formula, one from Alexandria in space group P2_1/m, lies 151 meV per atom below the crystal."]}, "run_times": {"this_property": ["HSE06 single point with band energies (4 atoms, 196 k-points, bands at 5 k-points): 18 s on 16 vCPUs (AMD EPYC).", "r²SCAN+rVV10 single point with independent-particle optics (4 atoms, 392 k-points, 40 bands, k·p interpolation between the k-points): 20 s on 4 vCPUs (AMD EPYC).", "r²SCAN+rVV10 single point with independent-particle optics (4 atoms, 392 k-points, 1 k-point for the optics, 7 empty bands): 18 s on 4 vCPUs (AMD EPYC).", "Together these used 7.3 vCPU-minutes."]}}